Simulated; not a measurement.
{"material": "PtBi on GaN(10-10)", "family": "contacts to nitride semiconductors", "design": {"semiconductor": "GaN", "face": "(10-10)", "contact": "PtBi"}, "name": "PtBi on GaN(10-10)", "semiconductor": "GaN", "semiconductor_face": "(10-10)", "contact": "PtBi", "contact_structure": "relaxed from COD 9008911", "contact_space_group": "P6_3/mmc", "spin": "none, so any magnetic order is left out", "terminating_element": null, "segregated_element": null, "method": "Periodic cells of alternating semiconductor and contact, each with two interfaces and its own orientation of the contact, which takes the strain. The learned potential PET-MAD chose each cell's endings and arrangement. Our DFT code then relaxed all but the semiconductor's middle in r²SCAN (PAW, 480 eV). A barrier joins r²SCAN's Fermi level to the bulk's HSE06 band edges through the electrostatic potential in that middle, with spin–orbit coupling in the valence edge. It and the interface energy are means of the cell's two interfaces. The interface energy is against the bulk semiconductor and the strained contact, whose strain energy is the learned potential's, at the chemical potentials given, which are in the middle of any range that is left free, and against the pure element for any added atoms. That with no reservoir has each cell at the potentials that favour it least, of those that the two crystals allow. A relaxation has settled once its forces are under 0.12 eV/Å and the next step promises under 0.03 eV, or once they are under 0.35 eV/Å and two steps have gained under 0.03 eV.", "check_against_measurements": {"summary": "This method failed its comparison with measurements on such contacts. Against published electron barriers of 13 contacts on GaN and AlN, it was 1.16 eV off (root mean square), though studies of n-type and p-type layers differ by more than that among themselves. Within one study, the difference between two contacts was 1.00 eV off, which is worse than the 0.42 eV of predicting none. AlGaN₂, BN, most compounds and interface energies are unchecked. That comparison came before the search was made to favour stoichiometric faces, and a rerun of most of its cases was still worse than predicting none. The calculated gaps of GaN and AlN are 3.15 and 5.61 eV, against a measured 3.43 (Liu et al., MRS Proceedings) and 6.02 (Physical Review B 82, 075208, 2010). So these values are this method's, and aren't known to be a real contact's.", "properties": {}}, "notes": ["with one cell, the barrier is that of the arrangement found, and another search could give a different one", "every interface is clean and at 0 K; the search lets the outer 3 to 4 Å of each crystal mix, which for a reactive metal can take up most or all of the contact, as that may be only 11 Å thick", "the search is short and can miss the lowest arrangement, and the barriers have no image lowering or band bending", "the k-mesh is shifted to leave out the zone's centre, so states at a band's very edge aren't sampled; a negative barrier means that the Fermi level lies in the band, and its size is rough", "VASP supplied the band edges' small steps from the k-mesh to the true extrema, and the spin–orbit shift", "in choosing the cells, any more or less N than a stoichiometric face has was priced at whichever end of the semiconductor's range of chemical potentials favours it least"], "electron_barrier_eV": 1.36, "hole_barrier_eV": 1.79, "hse06_band_gap_eV": 3.15, "interface_energy_J_per_m2": 1.44, "interface_energy_with_no_reservoir_J_per_m2": 1.59, "values_are": "means over the cells", "cells_without_a_result": 0, "barrier_standard_error_eV": 0.27, "barrier_standard_error_is": "from the 0.27 eV by which such a contact's cells usually scatter", "chemical_potentials_against_the_elements_eV": {"Ga": -0.65, "N": -0.65, "Pt": -0.28, "Bi": -0.28}, "cells": [{"contact_face": "(10-10)", "contact_strains_percent": [-2.9, -6.4], "area_angstrom2": 66.2, "formula": "Bi26Ga64N63Pt24", "electron_barrier_eV": 1.36, "hole_barrier_eV": 1.79, "interface_energy_J_per_m2": 1.44, "rough_electron_barriers_at_the_semiconductors_upper_and_lower_faces_from_the_field_in_its_middle_eV": [1.24, 1.48], "k_mesh": [6, 2, 1], "largest_force_eV_per_angstrom": 0.102, "relaxation_settled": true, "thickest_mixed_layer_angstrom": 0.0, "contact_atoms": 50, "contact_atoms_over_3.6_angstrom_from_the_semiconductors": 34, "structure_from_the_learned_potential": {"lattice_angstrom": [[0.0, 5.194, 0.0], [-12.754, 0.0, 0.0], [-4.5, -0.445, 39.85]], "species": ["Bi", "Bi", "Bi", "Pt", "Pt", "Bi", "Pt", "Bi", "Pt", "Bi", "Bi", "Pt", "Pt", "Ga", "N", "N", "Ga", "Ga", "Ga", "N", "N", "N", "Ga", "Ga", "Ga", "Ga", "N", "N", "N", "Ga", "N", "N", "Ga", "N", "Ga", "N", "Ga", "N", "N", "N", "N", "Ga", "Ga", "Ga", "Ga", "Ga", "N", "Ga", "N", "Ga", "N", "Ga", "N", "Ga", "N", "Ga", "N", "Ga", "N", "Ga", "N", "Ga", "N", "Ga", "N", "Ga", "N", "Ga", "N", "Ga", "N", "Ga", "N", "Ga", "N", "Ga", "N", "Ga", "N", "Ga", "N", "Ga", "N", "Ga", "N", "Ga", "N", "Ga", "N", "Ga", "N", "Ga", "N", "Ga", "N", "Ga", "N", "Ga", "N", "Ga", "N", "Ga", "N", "Ga", "N", "Ga", "N", "Ga", "N", "Ga", "Ga", "Ga", "Ga", "N", "N", "N", "N", "N", "Ga", "N", "Ga", "N", "Ga", "Ga", "N", "N", "Ga", "Ga", "N", "N", "N", "Ga", "Ga", "N", "N", "N", "Ga", "Ga", "Ga", "Ga", "Pt", "Bi", "Pt", "Bi", "Bi", "Pt", "Pt", "Bi", "Pt", "Pt", "Bi", "Bi", "Bi", "Bi", "Bi", "Bi", "Pt", "Pt", "Pt", "Pt", "Pt", "Pt", "Bi", "Bi", "Bi", "Bi", "Bi", "Bi", "Pt", "Pt", "Pt", "Pt", "Pt", "Pt", "Bi", "Bi", "Bi"], "cartesian_positions_angstrom": [[-9.009, 0.359, -15.512], [-0.709, 0.246, -15.531], [-5.013, 0.138, -15.276], [-2.788, 4.098, -14.222], [-7.206, 4.008, -14.094], [-11.046, 4.597, -13.34], [-0.815, 0.178, -12.549], [-4.921, 3.034, -12.392], [-3.546, 0.636, -12.312], [-8.418, 2.296, -12.266], [-1.338, 2.723, -12.25], [-6.305, 0.534, -12.219], [-11.195, 1.759, -11.919], [-7.879, 5.169, -10.162], [-8.001, 3.229, -10.161], [-11.176, 3.217, -10.161], [-11.171, 5.179, -10.13], [-1.613, 5.197, -10.11], [-4.782, 0.071, -10.091], [-4.8, 3.314, -10.078], [-1.604, 3.238, -10.066], [-9.521, 0.618, -9.253], [-6.398, 2.611, -9.221], [-9.589, 2.59, -9.223], [-3.215, 2.608, -9.201], [-12.731, 2.589, -9.186], [-0.006, 0.631, -9.177], [-3.176, 0.665, -9.156], [-6.375, 0.669, -9.134], [-9.55, 5.182, -7.38], [-9.567, 3.225, -7.377], [-6.387, 3.239, -7.366], [-12.754, 5.184, -7.338], [-3.193, 3.239, -7.355], [-3.187, 5.192, -7.322], [-0.001, 3.23, -7.35], [-6.376, 5.191, -7.316], [-11.145, 0.635, -6.455], [-7.98, 0.639, -6.434], [-4.781, 0.644, -6.422], [-1.59, 0.638, -6.426], [-7.976, 2.595, -6.442], [-4.79, 2.6, -6.438], [-11.154, 2.594, -6.438], [-1.597, 2.594, -6.434], [-4.782, 0.0, -4.586], [-4.785, 3.239, -4.601], [-1.593, -0.001, -4.589], [-1.596, 3.238, -4.599], [-11.156, 0.001, -4.604], [-11.159, 3.237, -4.603], [-7.974, -0.0, -4.594], [-7.972, 3.237, -4.603], [-6.377, 2.599, -3.682], [-6.377, 0.642, -3.682], [-3.188, 2.599, -3.682], [-3.188, 0.642, -3.682], [0.0, 2.599, -3.682], [0.0, 0.642, -3.682], [-9.565, 2.599, -3.682], [-9.565, 0.642, -3.682], [-3.188, 0.002, -1.841], [-3.188, 3.239, -1.841], [0.0, 0.002, -1.841], [0.0, 3.239, -1.841], [-9.565, 0.002, -1.841], [-9.565, 3.239, -1.841], [-6.377, 0.002, -1.841], [-6.377, 3.239, -1.841], [-4.783, 2.599, -0.92], [-4.783, 0.642, -0.92], [-1.594, 2.599, -0.92], [-1.594, 0.642, -0.92], [-11.16, 2.599, -0.92], [-11.16, 0.642, -0.92], [-7.971, 2.599, -0.92], [-7.971, 0.642, -0.92], [-1.594, 0.002, 0.92], [-1.594, 3.239, 0.92], [-11.16, 0.002, 0.92], [-11.16, 3.239, 0.92], [-7.971, 0.002, 0.92], [-7.971, 3.239, 0.92], [-4.783, 0.002, 0.92], [-4.783, 3.239, 0.92], [-3.188, 2.599, 1.841], [-3.188, 0.642, 1.841], [0.0, 2.599, 1.841], [0.0, 0.642, 1.841], [-9.565, 2.599, 1.841], [-9.565, 0.642, 1.841], [-6.377, 2.599, 1.841], [-6.377, 0.642, 1.841], [0.0, 0.002, 3.682], [0.0, 3.239, 3.682], [-9.565, 0.002, 3.682], [-9.565, 3.239, 3.682], [-6.377, 0.002, 3.682], [-6.377, 3.239, 3.682], [-3.188, 0.002, 3.682], [-3.188, 3.239, 3.682], [-1.595, 2.6, 4.586], [-1.599, 0.644, 4.6], [-11.156, 2.597, 4.584], [-11.16, 0.643, 4.593], [-7.971, 2.599, 4.595], [-7.969, 0.64, 4.613], [-4.781, 2.602, 4.6], [-4.785, 0.643, 4.61], [-11.159, 5.194, 6.421], [-1.599, 5.2, 6.431], [-4.79, 5.2, 6.446], [-7.97, 5.193, 6.451], [-11.144, 3.241, 6.42], [-1.593, 3.246, 6.424], [-7.97, 3.236, 6.44], [-4.778, 3.243, 6.451], [-0.002, 0.648, 7.332], [-12.74, 2.597, 7.306], [-9.574, 0.638, 7.359], [-6.381, 2.598, 7.346], [-3.201, 0.655, 7.365], [-9.566, 2.594, 7.35], [-3.17, 2.609, 7.348], [-6.373, 0.641, 7.398], [-12.722, 3.264, 9.12], [-0.001, 5.202, 9.169], [-9.604, 5.182, 9.192], [-6.404, 3.251, 9.177], [-9.558, 3.239, 9.2], [-3.12, 3.275, 9.191], [-3.2, 5.239, 9.205], [-6.381, 5.206, 9.253], [-1.575, 0.686, 10.059], [-8.024, 0.618, 10.094], [-11.193, 0.668, 10.082], [-4.763, 2.753, 10.076], [-1.509, 2.62, 10.119], [-11.171, 2.627, 10.131], [-7.979, 2.579, 10.145], [-4.772, 0.529, 11.084], [-2.058, 5.09, 12.163], [-0.168, 3.131, 12.218], [-8.089, 0.104, 12.328], [-11.348, 0.298, 12.362], [-10.213, 2.92, 12.492], [-7.515, 2.718, 12.61], [-4.941, 3.595, 12.951], [-5.631, 0.963, 13.908], [-0.764, 1.29, 14.081], [-3.145, 2.051, 15.148], [-11.387, 2.504, 15.313], [-7.629, 2.284, 15.464], [-9.47, 5.033, 16.451], [-0.841, 4.874, 16.346], [-5.326, 4.92, 16.425], [-11.596, 1.079, 17.841], [-3.1, 0.932, 17.811], [-7.314, 1.032, 18.021], [-11.52, 3.691, 17.992], [-3.071, 3.548, 17.478], [-7.418, 3.649, 17.928], [-9.48, 2.298, 19.323], [-1.001, 2.328, 19.079], [-5.153, 2.366, 19.139], [-11.586, 4.923, 20.542], [-3.057, 4.828, 20.38], [-7.346, 4.887, 20.555], [-1.066, 1.121, 21.6], [-5.077, 1.049, 21.639], [-9.469, 1.002, 21.963], [-0.955, 3.699, 21.983], [-5.211, 3.626, 21.872], [-9.456, 3.598, 21.973], [-11.631, 2.325, 23.288], [-3.082, 2.328, 23.232], [-7.274, 2.257, 23.274]]}, "structure_relaxed_in_r2scan": {"lattice_angstrom": [[0.0, 5.194, 0.0], [-12.754, 0.0, 0.0], [-4.473, -0.45, 39.901]], "species": ["Bi", "Bi", "Bi", "Pt", "Pt", "Bi", "Pt", "Bi", "Pt", "Bi", "Bi", "Pt", "Pt", "Ga", "N", "N", "Ga", "Ga", "Ga", "N", "N", "N", "Ga", "Ga", "Ga", "Ga", "N", "N", "N", "Ga", "N", "N", "Ga", "N", "Ga", "N", "Ga", "N", "N", "N", "N", "Ga", "Ga", "Ga", "Ga", "Ga", "N", "Ga", "N", "Ga", "N", "Ga", "N", "Ga", "N", "Ga", "N", "Ga", "N", "Ga", "N", "Ga", "N", "Ga", "N", "Ga", "N", "Ga", "N", "Ga", "N", "Ga", "N", "Ga", "N", "Ga", "N", "Ga", "N", "Ga", "N", "Ga", "N", "Ga", "N", "Ga", "N", "Ga", "N", "Ga", "N", "Ga", "N", "Ga", "N", "Ga", "N", "Ga", "N", "Ga", "N", "Ga", "N", "Ga", "N", "Ga", "N", "Ga", "N", "Ga", "Ga", "Ga", "Ga", "N", "N", "N", "N", "N", "Ga", "N", "Ga", "N", "Ga", "Ga", "N", "N", "Ga", "Ga", "N", "N", "N", "Ga", "Ga", "N", "N", "N", "Ga", "Ga", "Ga", "Ga", "Pt", "Bi", "Pt", "Bi", "Bi", "Pt", "Pt", "Bi", "Pt", "Pt", "Bi", "Bi", "Bi", "Bi", "Bi", "Bi", "Pt", "Pt", "Pt", "Pt", "Pt", "Pt", "Bi", "Bi", "Bi", "Bi", "Bi", "Bi", "Pt", "Pt", "Pt", "Pt", "Pt", "Pt", "Bi", "Bi", "Bi"], "cartesian_positions_angstrom": [[-9.067, 0.352, -15.544], [-0.761, 0.322, -15.557], [-5.048, 0.15, -15.316], [-2.798, 4.125, -14.248], [-7.242, 4.047, -14.113], [-11.066, 4.586, -13.335], [-0.845, 0.176, -12.556], [-4.936, 3.05, -12.385], [-3.576, 0.657, -12.312], [-8.419, 2.306, -12.27], [-1.358, 2.73, -12.249], [-6.32, 0.553, -12.213], [-11.159, 1.742, -11.928], [-7.866, 5.177, -10.175], [-8.005, 3.235, -10.156], [-11.173, 3.217, -10.139], [-11.156, 5.177, -10.129], [-1.592, 5.196, -10.123], [-4.767, 0.077, -10.103], [-4.798, 3.323, -10.064], [-1.595, 3.24, -10.05], [-9.506, 0.617, -9.241], [-6.398, 2.616, -9.224], [-9.589, 2.59, -9.221], [-3.211, 2.611, -9.203], [-12.728, 2.586, -9.188], [0.004, 0.63, -9.167], [-3.159, 0.668, -9.158], [-6.357, 0.675, -9.128], [-9.544, 5.182, -7.384], [-9.564, 3.226, -7.365], [-6.388, 3.244, -7.359], [-12.751, 5.182, -7.341], [-3.192, 3.242, -7.346], [-3.182, 5.194, -7.333], [0.001, 3.229, -7.339], [-6.371, 5.194, -7.323], [-11.141, 0.632, -6.45], [-7.974, 0.639, -6.428], [-4.776, 0.646, -6.42], [-1.587, 0.639, -6.422], [-7.974, 2.593, -6.443], [-4.79, 2.601, -6.443], [-11.153, 2.59, -6.44], [-1.596, 2.594, -6.437], [-4.781, 0.0, -4.592], [-4.784, 3.24, -4.596], [-1.593, -0.002, -4.593], [-1.595, 3.238, -4.593], [-11.155, -0.0, -4.607], [-11.158, 3.237, -4.597], [-7.974, -0.002, -4.597], [-7.972, 3.237, -4.597], [-6.377, 2.599, -3.682], [-6.377, 0.642, -3.682], [-3.188, 2.599, -3.682], [-3.188, 0.642, -3.682], [0.0, 2.599, -3.682], [0.0, 0.642, -3.682], [-9.565, 2.599, -3.682], [-9.565, 0.642, -3.682], [-3.188, 0.002, -1.841], [-3.188, 3.239, -1.841], [0.0, 0.002, -1.841], [0.0, 3.239, -1.841], [-9.565, 0.002, -1.841], [-9.565, 3.239, -1.841], [-6.377, 0.002, -1.841], [-6.377, 3.239, -1.841], [-4.783, 2.599, -0.92], [-4.783, 0.642, -0.92], [-1.594, 2.599, -0.92], [-1.594, 0.642, -0.92], [-11.16, 2.599, -0.92], [-11.16, 0.642, -0.92], [-7.971, 2.599, -0.92], [-7.971, 0.642, -0.92], [-1.594, 0.002, 0.92], [-1.594, 3.239, 0.92], [-11.16, 0.002, 0.92], [-11.16, 3.239, 0.92], [-7.971, 0.002, 0.92], [-7.971, 3.239, 0.92], [-4.783, 0.002, 0.92], [-4.783, 3.239, 0.92], [-3.188, 2.599, 1.841], [-3.188, 0.642, 1.841], [0.0, 2.599, 1.841], [0.0, 0.642, 1.841], [-9.565, 2.599, 1.841], [-9.565, 0.642, 1.841], [-6.377, 2.599, 1.841], [-6.377, 0.642, 1.841], [0.0, 0.002, 3.682], [0.0, 3.239, 3.682], [-9.565, 0.002, 3.682], [-9.565, 3.239, 3.682], [-6.377, 0.002, 3.682], [-6.377, 3.239, 3.682], [-3.188, 0.002, 3.682], [-3.188, 3.239, 3.682], [-1.596, 2.598, 4.592], [-1.598, 0.644, 4.595], [-11.156, 2.596, 4.588], [-11.159, 0.644, 4.587], [-7.971, 2.596, 4.598], [-7.969, 0.639, 4.607], [-4.781, 2.599, 4.602], [-4.785, 0.643, 4.602], [-11.16, 5.194, 6.423], [-1.602, 5.198, 6.435], [-4.792, 5.196, 6.444], [-7.971, 5.19, 6.452], [-11.144, 3.241, 6.414], [-1.595, 3.245, 6.422], [-7.968, 3.236, 6.434], [-4.777, 3.241, 6.444], [-0.003, 0.65, 7.32], [-12.742, 2.598, 7.312], [-9.574, 0.639, 7.348], [-6.377, 2.592, 7.35], [-3.204, 0.653, 7.355], [-9.564, 2.593, 7.351], [-3.174, 2.606, 7.359], [-6.374, 0.639, 7.384], [-12.708, 3.272, 9.114], [-0.005, 5.208, 9.167], [-9.61, 5.181, 9.19], [-6.397, 3.242, 9.172], [-9.554, 3.24, 9.187], [-3.124, 3.271, 9.196], [-3.208, 5.237, 9.203], [-6.389, 5.196, 9.244], [-1.582, 0.699, 10.04], [-8.025, 0.62, 10.079], [-11.196, 0.676, 10.068], [-4.765, 2.76, 10.127], [-1.499, 2.63, 10.125], [-11.163, 2.627, 10.132], [-7.975, 2.579, 10.138], [-4.786, 0.501, 11.062], [-2.091, 5.12, 12.162], [-0.223, 3.177, 12.229], [-8.077, 0.121, 12.326], [-11.353, 0.301, 12.354], [-10.272, 2.931, 12.467], [-7.572, 2.744, 12.597], [-4.928, 3.546, 12.967], [-5.736, 0.914, 13.848], [-0.745, 1.281, 14.088], [-3.115, 2.064, 15.197], [-11.387, 2.512, 15.342], [-7.67, 2.27, 15.462], [-9.46, 4.998, 16.489], [-0.776, 4.816, 16.306], [-5.322, 4.928, 16.404], [-11.59, 1.082, 17.828], [-3.125, 0.961, 17.851], [-7.274, 1.03, 18.049], [-11.51, 3.696, 18.118], [-3.029, 3.58, 17.537], [-7.386, 3.64, 17.926], [-9.454, 2.322, 19.368], [-0.983, 2.327, 19.112], [-5.142, 2.394, 19.158], [-11.602, 4.957, 20.566], [-3.047, 4.813, 20.353], [-7.334, 4.869, 20.537], [-1.102, 1.093, 21.585], [-5.062, 1.042, 21.562], [-9.432, 1.001, 21.882], [-0.929, 3.669, 22.014], [-5.229, 3.632, 21.945], [-9.488, 3.603, 22.008], [-11.612, 2.307, 23.346], [-3.096, 2.335, 23.253], [-7.275, 2.259, 23.317]]}}], "notes_on_the_results": {"notes": ["the search could add or remove atoms at the chemical potentials given, as if from a reservoir, and the interface energy includes what that gained; had the two crystals been their only source, with pure elements left over, the same cells would give 1.59 J/m², or less if those elements reacted in turn"]}, "run_times": ["structure search with the learned potential PET-MAD (177 atoms): 933 s on 16 vCPUs (AMD EPYC).", "r²SCAN relaxation in our DFT code (177 atoms): 853 s on 16 vCPUs (Intel Xeon).", "r²SCAN single point in our DFT code (177 atoms): 1,101 s on 16 vCPUs (Intel Xeon)."]}